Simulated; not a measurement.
{"formula": "Ta2CTeS", "space_group": "P3m1", "property": "band gap", "method": {"name": "HSE06, without phonons or spin–orbit coupling, but for the values that name the coupling", "program": "dft", "known_error": "In our tests HSE06 closed several narrow gaps, of up to 0.3 eV, and an optical one of 0.75 eV. A zero can also be false where the real crystal has a lower symmetry."}, "notes": ["The calculation keeps the crystal's symmetry, so it could miss a gap that needs orbitals or charges to order, or atoms to pair."], "structure": {"cell": {"a": 3.336, "c": 9.148}, "sites": [["Ta", "1a", 0, 0, 0], ["Ta", "1b", "1/3", "2/3", 0.2482], ["C", "1c", "2/3", "1/3", 0.1286], ["Te", "1a", 0, 0, 0.4749], ["S", "1b", "1/3", "2/3", 0.8272]], "relaxed_in": "r²SCAN+rVV10", "starting_structure": "a calculated one from the Open Quantum Materials Database"}, "values": {"band_gap_eV": 0.0, "band_gap_with_spin_orbit_eV": 0.0}, "ground_state": {"method": "r²SCAN+rVV10", "program": "dft", "energy_above_hull_meV_per_atom": 0, "band_gap_eV": 0.0, "band_gap_with_spin_orbit_eV": 0.0, "magnetic_order": "none"}, "notes_on_the_results": {"notes": ["The valence and conduction bands overlap, by at least 0.61 eV.", "When HSE06 is made self-consistent with spin–orbit coupling, any gap is still under 0.05 eV."]}, "run_times": {"this_property": ["HSE06 single point with band energies (5 atoms, 192 k-points, bands at 8 k-points): 60 s on 16 vCPUs (AMD EPYC).", "HSE06 single point (5 atoms, 192 k-points): 22 s on 16 vCPUs (AMD EPYC).", "HSE06+SOC single point with band energies (5 atoms, 192 k-points, bands at 3 k-points): 2.6 min on 16 vCPUs (AMD EPYC).", "Together these used 63 vCPU-minutes."]}}